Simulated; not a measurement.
{"formula": "EuNiAl4Si2", "space_group": "P4/mmm", "property": "optical response and colour of a metal", "method": {"name": "r²SCAN", "program": "dft", "known_error": "In our tests on 21 metals, its reflectance near 633 nm missed the measured one by 4 percentage points in the median, but by 19 to 28 in copper, TiN and AuAl₂, and in an earlier test by 38 in VN."}, "notes": ["The spectrum is that of independent particles, without local fields or spin–orbit coupling. The free electrons' damping isn't calculated, but taken as 0.1 eV. The transitions between bands are smeared by 0.1 eV, and their lifetimes, which would smooth peaks and dips, are left out.", "A reflectance is a flat surface's at normal incidence, and the colour is that of its mirror reflection in daylight. They and ε are means over polarisations. The film is free-standing and has that mean ε, and the sunlight is AM1.5G. The sphere is far smaller than the wavelength, and a value for a range is a mean over photon energy.", "These are the figures of the magnetic order that is given, and can change much with that order. The plasma energy and colour can be far off if the moments are false. r²SCAN misplaces the f levels of Eu, so the transitions from or to them are unreliable.", "The lowest plasmon is taken as the first energy at which ε₁ rises through zero with an ε₂ under 2, or under 5 if that zero is sharp. The strongest peak of energy loss can lie far higher. Over 8 eV ε₁ often grazes zero, so the plasmon can be many eV wide, and another zero could have counted. Its energy hasn't been tested against measurement.", "The remaining notes are on the crystal's structure and ground state.", "r²SCAN puts Eu's filled 4f levels too high, which narrows the gap of a compound of divalent Eu or closes it, and its volume can be 5% too small.", "r²SCAN can choose the wrong magnetic order in a metal."], "values": {"unscreened_plasma_energy_of_free_electrons_eV": 3.48, "least_unscreened_plasma_energy_over_polarisations_eV": 3.09, "polarisation_of_plasmon_and_onset": "across c", "lowest_plasmon_eV": 15.7, "interband_onset_eV": null, "reflectance_percent": {"450 nm": 53, "550 nm": 52, "633 nm": 51, "650 nm": 51}, "permittivity_at_633_nm": {"ε1": 9.3, "ε2": 22}, "interband_ε2": {"0.5 eV": 34, "0.75 eV": 28, "1 eV": 24, "1.25 eV": 24, "1.5 eV": 22, "2 eV": 22, "3 eV": 22, "5 eV": 9.3}, "colour_CIELAB": {"L*": 77, "a*": -1, "b*": -2, "C*": 2}, "sunlight_absorbed_by_an_opaque_piece_percent": 46, "daylight_through_a_10_nm_film_percent": 19, "width_of_hyperbolic_range_eV": 0.0, "absorption_of_a_small_sphere_in_water_um2_per_um3": {"400 to 700 nm": 9.9, "700 to 1350 nm": 4.8}, "mean_interband_ε2_from_800_to_2500_nm": 26}, "structure": {"cell": {"a": 4.131, "c": 8.046}, "sites": [["Eu", "1a", 0, 0, 0], ["Ni", "1b", 0, 0, 0.5], ["Al", "4i", 0, 0.5, 0.3369], ["Si", "2h", 0.5, 0.5, 0.1459]], "relaxed_in": "r²SCAN", "starting_structure": "a calculated one, made by putting other elements into a structure from the Materials Project or the Crystallography Open Database and relaxing it with the learned potential PET-OMat"}, "ground_state": {"method": "r²SCAN", "program": "dft", "energy_above_hull_meV_per_atom": 0, "magnetic_order": "ferromagnetic"}, "notes_on_the_results": {"notes": ["The free electrons' plasma energy is 3.48 eV (3.7 across c and 3.1 along c). The plasmon is given for light polarised across c, where the crystal conducts best. That polarisation's ε₁ first rises through zero at 0.91 eV, but with an ε₂ of 22 that is too damped to count as a plasmon. The lowest zero that is sharp, or has little loss, is the plasmon at 15.70 eV.", "For light polarised across c, the ε₂ of the transitions between bands is already over 1 at 0.3 eV, the lowest energy that is looked at, so no onset is given. A clear window, in which it stays under 1 just above the plasmon, is looked for only where the plasmon lies under 5 eV.", "At 633 nm, depending on the polarisation, it reflects 49% across c and 54% along c, a contrast of 5 points.", "The absorption of a small sphere of it in water has no strong, clear peak between 0.5 and 5 eV, but rises to 48 μm² per μm³ by 5 eV. The sphere's plasmon needs ε₁ near −3.5 and a small ε₂.", "From 2.74 eV to 3.63 eV, ε₁ is negative for one polarisation and positive for another, and that is the widest of several such stretches. But to count as hyperbolic it has to be larger in size than ε₂ in both, and no such range is 0.05 eV wide. Within that stretch it comes nearest at 3.08 eV, where ε is 2.4 + 20i across c and −2.9 + 24i along c."]}, "run_times": {"this_property": ["r²SCAN single point with independent-particle optics (8 atoms, 648 k-points, 324-point k-mesh for the optics, 91 bands, k·p interpolation between the k-points, spin-polarised): 2.3 min on 4 vCPUs (Intel Xeon)."]}}